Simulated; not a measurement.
{"formula": "Hf2WAu", "space_group": "P4/mmm", "property": "Bader charges", "method": {"name": "r²SCAN, with Bader's analysis of the density", "program": "our DFT code", "known_error": "In our tests on over 100 crystals, our DFT code's and VASP's mean charges of an element differed by 0.01 e in the median, and by about 0.3 e at most, in perchlorates, where our DFT code's match a calculation with all the electrons."}, "notes": ["A Bader charge is not an oxidation state: in a salt it's usually smaller, and in an alloy it also counts how the atoms share the space.", "Our own script averages the atoms' charges, and gives any maximum of the density on a bond between two like atoms of a non-metal or metalloid to those atoms.", "Electrons between the atoms, as in an electride, count as an atom's unless the density has a maximum there.", "The values leave out spin–orbit coupling."], "values": {"mean_charges_e": {"Hf": 1.39, "W": -1.29, "Au": -1.49}, "mean_basin_volumes_Å3": {"Hf": 14.2, "W": 22.6, "Au": 24.3}}, "structure": {"cell": {"a": 3.373, "c": 6.615}, "sites": [["Hf", "2g", 0, 0, 0.2361], ["W", "1c", 0.5, 0.5, 0], ["Au", "1d", 0.5, 0.5, 0.5]], "relaxed_in": "r²SCAN", "starting_structure": "a calculated one from the Alexandria database"}, "ground_state": {"method": "r²SCAN", "program": "our DFT code", "energy_above_hull_meV_per_atom": 103, "magnetic_order": "none"}, "run_times": {"this_property": ["Our DFT code, r²SCAN single point with Bader charges (4 atoms, 2,744 k-points): 34 s on 4 vCPUs (Intel Xeon)."]}}